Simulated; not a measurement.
{"formula": "PbFeO(BO3)", "space_group": "Pnma", "property": "relaxed structure and ground state", "method": {"name": "LDA", "program": "dft", "in_general": "The crystal is relaxed with density functional theory in a plane-wave PAW code, using LDA, the local density approximation, with spin. DFT starts from a learned potential's guess (PET-MAD or PET-OMat) where that lies near the starting structure, and from the starting structure too where the guess goes far. A few collinear magnetic orders are tried wherever a moment survives, and the relaxation keeps the starting symmetry unless such an order lowers it. All this is at 0 K, for perfectly ordered crystals, without zero-point energy, spin–orbit coupling, a Hubbard U or long-range dispersion forces.", "caveats": ["Spin–orbit coupling, which is left out, may narrow or close this gap. In our tests on 186 insulators with lead, pooled over methods from PBE and r²SCAN to hybrids and G₀W₀, it took 0.3 eV off the gap in the median, and up to 1.4.", "The ground state's runs didn't search the filling of the open d or f shell, so a state of lower energy, perhaps with a gap, may have been missed.", "Its PAW files were made for PBE, and in tests two programs' LDA formation energies typically differed by 0.01 eV per atom, and by 0.02 in oxides."]}, "values": {"volume_Å3_per_atom": 10.62, "density_g_per_cm3": 7.54, "formation_energy_eV_per_atom": -1.882, "band_gap_eV": 0.06, "least_direct_gap_eV": 0.12, "magnetic_order": "antiferromagnetic", "net_spin_moment_μB_per_formula_unit": 0.0, "largest_atomic_spin_moment_μB": 0.76}, "structure": {"cell": {"a": 6.529, "b": 5.577, "c": 8.169}, "sites": [["Pb", "4c", 0.0167, 0.25, 0.3639], ["Fe", "4a", 0, 0, 0], ["B", "4c", 0.2683, 0.25, 0.7539], ["O", "4c", 0.1676, 0.25, 0.903], ["O", "4c", 0.3837, 0.25, 0.392], ["O", "8d", 0.1804, 0.5351, 0.1835]], "relaxed_in": "LDA", "starting_structure": "a measured one from the Crystallography Open Database", "before_relaxation": {"space_group": "Pnma", "cell": {"a": 7.009, "b": 5.941, "c": 8.334}, "sites": [["Pb", "4c", 0.0562, 0.25, 0.357], ["Fe", "4a", 0, 0, 0], ["B", "4c", 0.28, 0.25, 0.7657], ["O", "4c", 0.182, 0.25, 0.9106], ["O", "4c", 0.3929, 0.25, 0.3845], ["O", "8d", 0.1697, 0.5494, 0.195]]}}, "measured": ["Measured at an unlisted temperature: a = 7.009 Å, b = 5.941 Å and c = 8.334 Å (Park et al., Chemistry of Materials, 2003; COD 4000265). The relaxed volume is 14.3% smaller. In the measured cell, the relaxed fractional coordinates put every atom within 0.29 Å of its measured place."], "notes_on_the_results": {"notes": ["Relaxed PbFeO(BO₃): space group Pnma, 28 atoms in the primitive cell, 10.62 Å³ per atom, 7.54 g/cm³", "Neighbours: Pb has 7 O (4 at 2.26 to 2.42 and 3 at 2.74 to 2.97 Å) [4 more O at 3.48 to 3.49 Å]. Fe has 6 O (2 at 1.82, 2 at 1.92 and 2 at 1.94 Å) [FeO₆ octahedron, angles 83 to 97°]. B has 3 O (2 at 1.37 and 1 at 1.38 Å). O1 has 1 B at 1.38 Å, 2 Fe at 1.94 Å and 1 Pb at 2.97 Å. O2 has 2 Fe at 1.82 Å (100° apart) and 2 Pb at 2.26 and 2.41 Å. O3 has 1 B at 1.37 Å, 1 Fe at 1.92 Å (B–O–Fe 125°) and 2 Pb at 2.42 and 2.74 Å. The shortest Fe–Fe distance is 2.79 Å, Pb–B 3.25 Å, Pb–Fe 3.29 Å and Pb–Pb 3.57 Å.", "Formation energy: −1.882 eV per atom, from fcc Pb (space group Fm-3m), hcp Fe (space group P6_3/mmc; LDA puts this form 160 meV per atom lower than bcc Fe), α-rhombohedral B (space group R-3m) and O₂ molecules.", "Magnetism: antiferromagnetic, with no net moment. Spins are opposed in half of the Fe–Fe pairs at 2.79 Å. The spins form (010) layers 2.8 Å apart, two up and two down. The moments within atomic spheres, whose radii are about 0.4 of each atom's shortest bond and so grow with it, are Fe ±0.76; O2 ±0.07 and 0.00 μB.", "This is the lowest state found from 32 collinear starts. On one structure close to the final one, rougher runs with fewer k-points give the states these energies in meV per Fe, by the share of Fe–Fe pairs that are opposed: parallel, 0; none at 2.84 Å and all at 5.19 Å, +8.2; none at 2.84 Å and half at 5.19 Å, +8.7; all at 2.84 Å and none at 5.19 Å, +12.9; this order (half at 2.84 Å and none at 5.19 Å), +24. With each relaxed and with the full k-points, this state lies 1.9 meV per Fe below parallel spins. The list leaves out further states, from +13.4 up.", "This order shifts atoms by up to 0.04 Å, which is averaged out in the structure above. Before that averaging, Fe has 6 O at 1.81 to 1.96 Å.", "Band gap (LDA): 0.06 eV, indirect. The least direct gap is 0.12 eV. That is in the zone of the magnetic cell, which is twice as large as the crystal's primitive cell and folds its bands. Spin–orbit coupling, which is left out, may narrow or close this gap. In our tests on 186 insulators with lead, pooled over methods from PBE and r²SCAN to hybrids and G₀W₀, it took 0.3 eV off the gap in the median, and up to 1.4."]}, "run_times": {"this_calculation": ["The learned potential PET-OMat, first guess at the structure, which DFT may not use (28 atoms): 12 s on 4 vCPUs (Intel Xeon).", "LDA single point, 9 runs (28 atoms): from 11 s (72 k-points, light settings) to 35 s (72 k-points, spin-polarised, light settings) on 4 vCPUs (AMD EPYC), summing to 3.1 min.", "LDA single point, 34 runs: from 7 s (28 atoms, 72 k-points, spin-polarised, light settings) to 75 s (56 atoms, 32 k-points, spin-polarised, light settings) on 16 vCPUs, summing to 13 min.", "LDA relaxation, 10 runs: from 22 s (28 atoms, 120 k-points, spin-polarised, 5 steps) to 1.9 min (56 atoms, 72 k-points, spin-polarised, 10 steps) on 16 vCPUs, summing to 7.7 min.", "LDA single point with band energies, 3 runs (56 atoms, 72 k-points, spin-polarised): from 38 s (bands at 7 k-points) to 2.0 min (bands at 74 k-points) on 16 vCPUs (AMD EPYC), summing to 3.5 min.", "Together these used 6.6 vCPU-hours."]}}